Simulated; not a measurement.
{"formula": "KTiTcS3", "space_group": "P2_1/m", "property": "relaxed structure and formation energy", "method": {"name": "r²SCAN", "program": "dft", "known_error": "On compounds other than oxides and halides in our tests, it missed measured formation enthalpies by 0.06 eV per atom and volumes by 1.6% on average. Its competing phases and elements may have used any of our builds. Put on one zero, their energies agreed within 0.13 meV per atom in nine of ten, but about one magnetic run in fifty ended in another state."}, "notes": ["The hull is built from a list of measured and predicted phases of these elements, in the same method. Most of those were relaxed by a learned potential and then loosely by DFT, which in a few left the potential's cell as it was.", "In our tests the cohesive energies of 22 transition metals missed by 0.4 eV per atom on average, and a compound carries its elements' errors in proportion.", "The density takes Tc's mass number as 98.", "A label such as S1 counts that element's sites, in the structure's order.", "Our list of phases has no other structure of this formula, so none was compared.", "Technetium has no stable isotope, so this crystal is radioactive."], "caution": "Some of these results are doubtful; see the notes after them.", "structure": {"cell": {"a": 8.483, "b": 3.407, "c": 9.504, "beta": 113.51}, "sites": [["K", "2e", 0.2207, 0.25, 0.2316], ["Ti", "2e", 0.6825, 0.25, 0.1543], ["Tc", "2e", 0.0902, 0.25, 0.6133], ["S", "2e", 0.123, 0.25, 0.8705], ["S", "2e", 0.5356, 0.25, 0.8668], ["S", "2e", 0.7829, 0.25, 0.4689]], "relaxed_in": "r²SCAN", "before_relaxation": {"source": "a calculated one from the Alexandria database", "space_group": "P2_1/m", "cell": {"a": 8.534, "b": 3.419, "c": 9.603, "beta": 113.69}, "sites": [["K", "2e", 0.2197, 0.25, 0.2314], ["Ti", "2e", 0.6798, 0.25, 0.1531], ["Tc", "2e", 0.089, 0.25, 0.6138], ["S", "2e", 0.1245, 0.25, 0.8701], ["S", "2e", 0.5374, 0.25, 0.8681], ["S", "2e", 0.7814, 0.25, 0.4652]]}}, "values": {"formation_energy_eV_per_atom": -1.231, "energy_above_hull_meV_per_atom": 85, "cohesive_energy_eV_per_atom": 4.67, "band_gap_eV": 0.0, "states_at_fermi_level_per_eV_per_atom": 0.19, "unenhanced_sommerfeld_coefficient_mJ_per_K2_per_mol_of_atoms": 0.44, "density_g_per_cm3": 3.71, "volume_Å3_per_atom": 20.99, "magnetic_order": "none", "dimensions_of_bonding": 3, "is_polar": false, "nearest_neighbours_Å": {"Tc–S": 2.31, "Ti–S": 2.45, "K–S": 3.1}, "neighbours": {"K": "7 S at 3.10 to 3.33 Å", "Ti": "6 S at 2.45 to 2.76 Å and 2 Tc at 2.85 Å [TiS₆ octahedron, uneven bonds, angles 83 to 100°]", "Tc": "4 S (2 at 2.31, 1 at 2.35 and 1 at 2.41 Å), 2 Tc at 2.69 Å and 2 Ti at 2.85 Å [TcS₄ tetrahedron, angles 95 to 118°]", "S1": "1 Tc at 2.35 Å, 2 Ti at 2.45 Å and 3 K (2 at 3.18 and 1 at 3.19 Å)", "S2": "3 Ti (2 at 2.46 and 1 at 2.51 Å) and 2 K at 3.10 Å", "S3": "3 Tc (2 at 2.31 and 1 at 2.41 Å), 1 Ti at 2.76 Å and 2 K at 3.33 Å"}, "shortest_distances_of_other_pairs_Å": {"K–K": 3.41, "Ti–Ti": 3.41, "K–Tc": 3.89}, "lowest_mixture_of_other_formulas": [{"formula": "KTi2S4", "space_group": "Pmmn", "share_of_atoms": 0.5, "formation_energy_eV_per_atom": -1.649, "structure_is_by_analogy": true}, {"formula": "K2Tc3S6", "space_group": "C2/c", "share_of_atoms": 0.262, "formation_energy_eV_per_atom": -1.006, "structure_is_from": "the Materials Project"}, {"formula": "K2TiS3", "space_group": "C2/c", "share_of_atoms": 0.143, "formation_energy_eV_per_atom": -1.598, "structure_is_from": "the Materials Project"}, {"formula": "Tc", "share_of_atoms": 0.095}], "energy_above_that_mixture_meV_per_atom": 85}, "notes_on_the_results": {"notes": ["DFT reaches this structure both by itself and after a learned potential has taken the relaxation's first steps. No distortion of lower symmetry was looked for, except any that an order of spins or orbitals brings, so the crystal may be unstable against one.", "The states at the Fermi level are averaged over about 0.1 eV. Its bands overlap so little that this average may be what gives it most of them, so they and the Sommerfeld coefficient are only rough.", "Through its 6 S, Ti shares edges with 4 Ti and 2 Tc, and a corner with 1 Tc. Through its 4 S, Tc shares edges with 2 Ti and 2 Tc, and corners with 1 Ti and 2 Tc (Tc–S–Tc 95°). That count leaves out K.", "The formation energy is relative to bcc K, ω-Ti (lower in r²SCAN than its usual form), hcp Tc and orthorhombic S₈.", "No lower state came from starting with parallel or opposed spins. The first, coarse run had moments, which died in the relaxation.", "It has no gap, as the valence and conduction bands overlap, by at least 0.12 eV.", "Its bands, in r²SCAN, touch or overlap only slightly, and that functional can close a real gap."]}, "run_times": {"relaxation_and_ground_state": ["The learned potential PET-MAD, first guess at the structure, which DFT may not use (12 atoms): 14 s on 4 vCPUs (AMD EPYC).", "r²SCAN single point, 4 runs (12 atoms): from 23 s (192 k-points, light settings) to 38 s (40 k-points, spin-polarised) on 4 vCPUs (Intel Xeon), summing to 1.9 min.", "r²SCAN single point, 10 runs: from 11 s (12 atoms, 200 k-points, light settings) to 59 s (24 atoms, 96 k-points, spin-polarised, light settings) on 16 vCPUs (Intel Xeon), summing to 4.3 min.", "r²SCAN relaxation, 3 runs (12 atoms, spin-polarised): from 17 s (60 k-points, 5 steps) to 72 s (144 k-points, 8 steps) on 16 vCPUs (Intel Xeon), summing to 2.6 min.", "r²SCAN single point with band energies, 2 runs (12 atoms, 168 k-points): 15 s (bands at 14 k-points) and 23 s (bands at 268 k-points) on 16 vCPUs (Intel Xeon).", "Together these used 2.2 vCPU-hours."]}}